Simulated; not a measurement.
{"what": "the Ge 2p and Si 2p XPS lines at a defect", "defect": "a vacancy of Ge", "place": "7.7 Å into the Si₀.₇₅Ge₀.₂₅ from interface 1, strained Si₀.₇₅Ge₀.₂₅(001) under SiO₂", "stack": "SiO₂ on strained Si₀.₇₅Ge₀.₂₅(001)", "series": ["XPS lines: the Ge vacancy in a stack of SiO₂ on strained Si₀.₇₅Ge₀.₂₅(001), by its depth at interface 1, strained Si₀.₇₅Ge₀.₂₅(001) under SiO₂"], "model": "The clean cell has 208 atoms and is 10.9 × 10.9 Å in the plane. It repeats 18 Å of Si₀.₇₅Ge₀.₂₅ and 12 Å of amorphous SiO₂, with no vacuum. In the plane the Si₀.₇₅Ge₀.₂₅ has r²SCAN's lattice constant of Si (a = 5.444 Å). The alloy is ordered, but its atoms that bond to the film's anions are all Si, and so are those that bear H. Its band edges are those of a 16-atom cell of another order, which in r²SCAN lay within 0.06 eV (about 10% of the gap) of the mean of six random 64-atom ones. The film is one small, fully bonded network of about 2.2 g/cm³, which stands in for the glass. The channel's atoms with one, two and three bonds to O number 2, 5 and 2 at interface 1, and 2, 5 and 0 at interface 2. The cell has the bonds of a model of SiO₂ on Si(001). That is one of 48 networks that were annealed by switching bonds under a model of springs, with six H atoms on chosen sorts of site. The learned potential PET-MAD relaxed the lowest, and r²SCAN chose among eight for a low energy, a clean gap, a small field in the channel and a usual density. The cell was aged until 47 anneals and pushes with PET-MAD proposed nothing that r²SCAN put 0.01 eV lower. r²SCAN then relaxed its atoms and its period. A real interface has many local structures, and this is only one. The disorder of so small a cell leaves a built-in field of about 0.5 V/nm in the film, in HSE06, which shifts its levels with depth. The alloy's order has two planes of pure Si and two of half Ge in turn, which a trend with depth will follow. The three planes beside interface 2 have no Ge.", "method": "XPS binding energies by ΔSCF in VASP 6.6.1, with plane waves to 420 eV and PAW potentials, in the screened hybrid HSE06, the meta-GGA r²SCAN and the GGA PBEsol, each self-consistent. A binding energy is the total energy with one core electron taken from one atom, less the ground state's, with the atoms held. The valence electrons relax about the hole. The hole is spherical and has no spin, and the other core electrons are frozen, so there are no multiplets, spin–orbit splittings, satellites or widths. The structures were relaxed beforehand in our DFT code's HSE06. The runs have the one k-point (¼, ¼, ¼). The electron leaves the cell, and the hole's periodic images are removed by this study's own solution of Komsa and Pasquarello's model, with the layers' calculated optical permittivities. That leaves a lone hole at its nearest interface, with the thick layer on each side going on for ever, and with any layer of under 8.5 Å between them as it is. No layer has free carriers. The defect has the lowest form that a search found near its site, from starts that were built by rule or proposed by learned potentials. It's named as it was built, and its bonds show what it became. Only a few of the added and near atoms have a hole. Most near ones were picked for a bond to an added atom or for the largest change of their potential in our DFT code, so they aren't typical. Each charge has the spin that a search for lower electronic states found in our DFT code, and keeps it with the hole. Of the charges that stayed at the defect, those given are up to three that HSE06 has lowest as the Fermi level crosses the gap of Si₀.₇₅Ge₀.₂₅, with the one at its top, and the neutral one of a bare O vacancy. None under −4 was tried, and those over +4 only for some impurities and added protons. The defect's own images are removed by that model too, with static permittivities, and its cell is lined up with the clean stack at the far atoms. The PAW files are Ge_d_GW, H, O and Si_GW. VASP's warning from BRMIX comes once, as a charged cell's run starts from neutral atoms' densities, and is harmless there. Where mixing didn't settle, a run went on by direct minimisation, and any error from FEXCP is that first try's.", "known_errors": "Against measurements, this study's HSE06 values (r²SCAN's at metals) were off on average by 0.32 eV (28.4%) in 55 shifts of atoms at interfaces or defects (with the right sign in 50 of the 51 of 0.3 eV or more), 0.33 eV (12.1%) in 16 shifts between layers (with the right sign in 16 of the 16 of 0.3 eV or more) and 0.42 eV (42% of a typical shift of 1 eV) in 38 lines counted from another element's or from a metal's Fermi level. Our marks are 25% with nine right signs in ten for each of the first two groups, and 0.5 eV for the third. By those, the first misses. Without GeO₂'s values, whose miss led us to change Ge's PAW file, the first group was 0.29 eV (26.6%) off, and the first misses. 49 more measured values have no calculated one. A measured peak's assignment to a bonding is itself often inferred, and some were measured on another shell, as Ga's and Ge's 3d. Of the shifts in the first two groups, Ge's 5 were 0.70 eV (39%) off, too small; Si's 36 were 0.20 eV (10.8%) off. As a test of the frozen core, HSE06's shifts between gas molecules were set against all-electron ΔSCF in PySCF: Ge 2p was, on average over 4 shifts, 0.04 eV (1%) too large; Si 2p was, on average over 5 shifts, 0.26 eV (12%) too large. In r²SCAN, a cell of twice the area moved six shifts in three clean stacks by up to 0.04 eV (4% of a shift of 1 eV), and a 4 × 4 mesh of k-points by up to 0.01. A shift between two layers includes this model's interface dipole. Its error can only be judged from the band offsets, which have the functional's own error too. Over this study's defects the size checks average 0.02, 0.03 and 0.07 eV at charges 0, ±1 and ±2 (about 9, 3 and 6% of the initial-state changes), though far-reaching forms have none. At ±3 and ±4, where few have one, the correction for the defect's images averages 0.4 eV (25%). No higher charge has one, so those are the least sure. ", "notes": ["With the defect in charge −1, in a cell of twice the area, where it may have relaxed to another form, the potential at these atoms differs by up to 0.52 eV in our DFT code's HSE06.", "The Fermi levels given are this cell's. With the changes of HSE06's energies in a cell of twice the area, another charge is the lowest over 25% of the gap.", "An unpaired electron splits the lines of the atoms that it lies on, and the values are of the mean.", "No value is given where the hole pulls an empty level under the filled ones, and draws electrons into it, which sudden photoemission need not do. That is so in PBEsol for Ge71 in charge 0."], "conventions": "A shift is positive where the binding energy is higher, and counts from a layer's mean line in the clean stack: Ge 2p and Si 2p from that of the Si₀.₇₅Ge₀.₂₅. A mean line is that of the layer's regular inner atoms, with their mean initial state and the mean screening of up to three of them. A shift's initial-state part is that of the core's Kohn–Sham level in the ground state, and its final-state part is the rest, which comes from how the hole is screened. Each binding energy is calculated as a difference from the same line in a gas, and put on an absolute scale by the measured Si 2p at 107.3 eV in SiH₄ (as given in Ozaki, arXiv:1607.05544, 2016). A shift uses no measured value. The valence edge of Si₀.₇₅Ge₀.₂₅ is its bulk's, at the layer's middle in the clean stack, in each functional's own bands, and a crystal's includes spin–orbit coupling. Its distance from this cell's last filled level is our DFT code's, with r²SCAN's for PBEsol. A measurement from the Fermi level is higher by that level's height over the edge. An IAO charge is an atom's charge in our DFT code's intrinsic atomic orbitals, in HSE06, without the hole. Atoms keep their numbers in the clean stack. A depth counts from the plane that divides two layers, which an interface's own atoms can lie on either side of. Both interfaces are strained Si₀.₇₅Ge₀.₂₅(001) under SiO₂. Added atoms follow the last. A change is an atom's binding energy with the defect, less its own in the clean stack. Places in Å count from the defect's centre, with z across the layers. A size check is what a cell of twice the area, relaxed again, would add to a line's initial-state part, going by the potential at that atom in our DFT code's HSE06. The values don't include it.", "mean_lines_of_the_clean_stack": [{"line": "Si 2p", "layer": "Si₀.₇₅Ge₀.₂₅", "inner_atoms": 56, "of_which_a_hole_counts_in_the_mean": 1, "shift_eV": "the zero", "Si 2p binding energy from the valence edge of Si₀.₇₅Ge₀.₂₅, eV": {"HSE06": 99.41, "r²SCAN": 99.53, "PBEsol": 99.84}, "standard_deviation_of_their_initial_state_shifts_in_PBEsol_eV": 0.09, "slope_of_the_layer's_initial_state_shifts_along_z_in_PBEsol_eV_per_nm": -0.04, "part of the line that is screening by the other layers, in the continuum model, eV": 0.02}, {"line": "Ge 2p", "layer": "Si₀.₇₅Ge₀.₂₅", "inner_atoms": 16, "of_which_a_hole_counts_in_the_mean": 1, "shift_eV": "the zero", "Ge 2p binding energy from the valence edge of Si₀.₇₅Ge₀.₂₅, less that of gaseous GeH₄ from the vacuum, eV": {"HSE06": -7.94, "r²SCAN": -7.82, "PBEsol": -7.57}, "standard_deviation_of_their_initial_state_shifts_in_PBEsol_eV": 0.03, "slope_of_the_layer's_initial_state_shifts_along_z_in_PBEsol_eV_per_nm": -0.04, "part of the line that is screening by the other layers, in the continuum model, eV": 0.03}, {"line": "Si 2p", "layer": "amorphous SiO₂", "inner_atoms": 17, "of_which_a_hole_counts_in_the_mean": 3, "shift_eV": {"HSE06": 4.19, "r²SCAN": 4.3, "PBEsol": 3.9}, "Si 2p binding energy from the valence edge of Si₀.₇₅Ge₀.₂₅, eV": {"HSE06": 103.6, "r²SCAN": 103.83, "PBEsol": 103.75}, "standard_deviation_of_their_initial_state_shifts_in_PBEsol_eV": 0.22, "slope_of_the_layer's_initial_state_shifts_along_z_in_PBEsol_eV_per_nm": 0.67, "part of the line that is screening by the other layers, in the continuum model, eV": -0.24}], "the_same_atoms_in_the_clean_stack": [{"atom": "Ge71", "place": "6.3 Å into the Si₀.₇₅Ge₀.₂₅ from interface 1", "bonds_angstrom": {"Si79": 2.384, "Si64": 2.386, "Si80": 2.399, "Ge63": 2.426}, "iao_charge": -0.07, "Ge 2p shift, eV": {"HSE06": 0.04, "r²SCAN": 0.03, "PBEsol": 0.03}, "parts_of_PBEsol's_shift_eV": {"initial_state": 0.03, "final_state": 0.0}}, {"atom": "Si66", "place": "6.3 Å into the Si₀.₇₅Ge₀.₂₅ from interface 1", "bonds_angstrom": {"Si76": 2.334, "Si77": 2.352, "Si58": 2.359, "Ge63": 2.384}, "iao_charge": 0.02, "Si 2p shift, eV": {"HSE06": -0.02, "r²SCAN": -0.02, "PBEsol": -0.02}, "parts_of_PBEsol's_shift_eV": {"initial_state": -0.03, "final_state": 0.01}}, {"atom": "Si64", "place": "7.8 Å into the Si₀.₇₅Ge₀.₂₅ from interface 1", "bonds_angstrom": {"Si72": 2.331, "Si56": 2.345, "Si55": 2.351, "Ge71": 2.386}, "iao_charge": 0.02, "Si 2p shift, eV": {"HSE06": -0.03, "r²SCAN": -0.03, "PBEsol": -0.03}, "parts_of_PBEsol's_shift_eV": {"initial_state": -0.04, "final_state": 0.01}}], "with_the_defect": [{"charge": "0", "net_spin_moment_mu_B": 0, "Fermi levels at which our DFT code's HSE06 has it lowest of the charges that stayed at the defect, in eV over the valence edge of Si₀.₇₅Ge₀.₂₅ where that layer comes nearest, in a gap of 0.91 eV": [0.0, 0.34], "place": "7.7 Å into the Si₀.₇₅Ge₀.₂₅ from interface 1", "atoms_with_a_hole": [{"atom": "Ge71", "which": "2.0 Å from the defect's centre", "place": "6.3 Å into the Si₀.₇₅Ge₀.₂₅ from interface 1", "bonds_angstrom": {"Si79": 2.421, "Si80": 2.43, "Si64": 2.585}, "bond_angles_degrees": [97, 100, 108], "iao_charge": -0.06, "Ge 2p shift, eV": {"HSE06": 0.07, "r²SCAN": -0.03}, "change_eV": {"HSE06": 0.03, "r²SCAN": -0.07}, "size_check_eV": -0.01}, {"atom": "Si66", "which": "2.1 Å from the defect's centre", "place": "6.2 Å into the Si₀.₇₅Ge₀.₂₅ from interface 1", "bonds_angstrom": {"Si76": 2.347, "Si77": 2.361, "Si58": 2.541}, "bond_angles_degrees": [101, 102, 104], "iao_charge": 0.01, "Si 2p shift, eV": {"HSE06": 0.01, "r²SCAN": -0.1, "PBEsol": -0.13}, "parts_of_PBEsol's_shift_eV": {"initial_state": 0.43, "final_state": -0.56}, "change_eV": {"HSE06": 0.03, "r²SCAN": -0.08, "PBEsol": -0.11}, "parts_of_PBEsol's_change_eV": {"initial_state": 0.46, "final_state": -0.57}, "size_check_eV": -0.04}, {"atom": "Si64", "which": "3.6 Å from the defect's centre", "place": "7.7 Å into the Si₀.₇₅Ge₀.₂₅ from interface 1", "bonds_angstrom": {"Si56": 2.355, "Si55": 2.364, "Si72": 2.412, "Ge71": 2.585}, "iao_charge": 0.02, "Si 2p shift, eV": {"HSE06": 0.08, "r²SCAN": 0.04, "PBEsol": 0.03}, "parts_of_PBEsol's_shift_eV": {"initial_state": 0.18, "final_state": -0.15}, "change_eV": {"HSE06": 0.12, "r²SCAN": 0.07, "PBEsol": 0.05}, "parts_of_PBEsol's_change_eV": {"initial_state": 0.22, "final_state": -0.17}, "size_check_eV": 0.04}], "near_atoms_angstrom": {"Ge71": [1.01, 0.99, 1.42], "Si66": [-1.01, -1.04, 1.46], "Si53": [1.16, -1.11, -1.41], "Si52": [-1.14, 1.19, -1.42], "Si58": [-2.5, -2.51, 0.03], "Si64": [2.52, 2.52, -0.02], "Si62": [2.59, -2.56, -0.02], "Si60": [-2.6, 2.63, -0.04], "Si45": [-0.04, -2.64, -2.74], "Si76": [-2.62, 0.03, 2.8], "Si44": [-2.67, 0.0, -2.75], "Si79": [-0.07, 2.73, 2.7], "Si48": [2.71, 0.0, -2.78], "Si80": [2.71, -0.05, 2.81], "Si77": [-0.01, -2.62, 2.9], "Si47": [-0.02, 2.74, -2.78], "Ge69": [1.31, -4.0, 1.41]}, "PBEsol's initial-state changes of the near atoms' lines, with no hole, eV": {"Ge71 2p": 0.17, "Si66 2p": 0.46, "Si53 2p": 0.3, "Si52 2p": 0.23, "Si58 2p": 0.27, "Si64 2p": 0.22, "Si62 2p": 0.24, "Si60 2p": 0.24, "Si45 2p": -0.04, "Si76 2p": -0.02, "Si44 2p": -0.06, "Si79 2p": -0.03, "Si48 2p": -0.06, "Si80 2p": -0.08, "Si77 2p": -0.06, "Si47 2p": -0.08, "Ge69 2p": -0.04}}, {"charge": "−1", "net_spin_moment_mu_B": 1, "hirshfeld_spins_in_dft's_HSE06": {"Si52": 0.42}, "Fermi levels at which our DFT code's HSE06 has it lowest of the charges that stayed at the defect, in eV over the valence edge of Si₀.₇₅Ge₀.₂₅ where that layer comes nearest, in a gap of 0.91 eV": [0.34, 0.65], "place": "7.7 Å into the Si₀.₇₅Ge₀.₂₅ from interface 1", "atoms_with_a_hole": [{"atom": "Ge71", "which": "2.0 Å from the defect's centre", "place": "6.6 Å into the Si₀.₇₅Ge₀.₂₅ from interface 1", "bonds_angstrom": {"Si64": 2.392, "Si80": 2.448, "Si79": 2.473}, "bond_angles_degrees": [99, 100, 107], "iao_charge": -0.2, "Ge 2p shift, eV": {"HSE06": -0.75, "r²SCAN": -0.76, "PBEsol": -0.68}, "parts_of_PBEsol's_shift_eV": {"initial_state": -0.51, "final_state": -0.17}, "change_eV": {"HSE06": -0.78, "r²SCAN": -0.79, "PBEsol": -0.71}, "parts_of_PBEsol's_change_eV": {"initial_state": -0.54, "final_state": -0.17}, "size_check_eV": -0.08}, {"atom": "Si66", "which": "2.0 Å from the defect's centre", "place": "6.6 Å into the Si₀.₇₅Ge₀.₂₅ from interface 1", "bonds_angstrom": {"Si58": 2.354, "Si77": 2.384, "Si76": 2.429}, "bond_angles_degrees": [95, 101, 109], "iao_charge": -0.09, "Si 2p shift, eV": {"HSE06": -0.62, "r²SCAN": -0.64, "PBEsol": -0.56}, "parts_of_PBEsol's_shift_eV": {"initial_state": -0.3, "final_state": -0.26}, "change_eV": {"HSE06": -0.6, "r²SCAN": -0.63, "PBEsol": -0.54}, "parts_of_PBEsol's_change_eV": {"initial_state": -0.27, "final_state": -0.27}, "size_check_eV": 0.52}, {"atom": "Si64", "which": "3.8 Å from the defect's centre", "place": "7.8 Å into the Si₀.₇₅Ge₀.₂₅ from interface 1", "bonds_angstrom": {"Si72": 2.317, "Si56": 2.326, "Si55": 2.356, "Ge71": 2.392}, "iao_charge": 0.0, "Si 2p shift, eV": {"HSE06": -0.59, "r²SCAN": -0.58, "PBEsol": -0.51}, "parts_of_PBEsol's_shift_eV": {"initial_state": -0.5, "final_state": -0.01}, "change_eV": {"HSE06": -0.55, "r²SCAN": -0.55, "PBEsol": -0.49}, "parts_of_PBEsol's_change_eV": {"initial_state": -0.46, "final_state": -0.03}, "size_check_eV": 0.06}], "near_atoms_angstrom": {"Si53": [0.95, -1.05, -0.77], "Ge71": [1.35, 1.1, 1.05], "Si66": [-1.05, -1.4, 1.06], "Si52": [-1.35, 1.4, -1.39], "Si76": [-2.45, -0.09, 2.55], "Si45": [-0.06, -2.51, -2.52], "Si48": [2.52, -0.02, -2.51], "Si79": [0.06, 2.63, 2.51], "Si62": [2.61, -2.6, 0.08], "Si58": [-2.68, -2.72, -0.02], "Si64": [2.72, 2.71, -0.06], "Si44": [-2.73, 0.03, -2.71], "Si80": [2.76, 0.0, 2.72], "Si77": [-0.04, -2.68, 2.8], "Si60": [-2.73, 2.76, -0.03], "Si47": [-0.05, 2.8, -2.74], "Si84": [-1.25, 1.39, 3.96]}, "PBEsol's initial-state changes of the near atoms' lines, with no hole, eV": {"Si53 2p": 0.57, "Ge71 2p": -0.54, "Si66 2p": -0.27, "Si52 2p": -0.28, "Si76 2p": -0.05, "Si45 2p": -0.2, "Si48 2p": -0.19, "Si79 2p": -0.16, "Si62 2p": -0.18, "Si58 2p": -0.41, "Si64 2p": -0.46, "Si44 2p": -0.28, "Si80 2p": -0.41, "Si77 2p": -0.34, "Si60 2p": -0.2, "Si47 2p": -0.32, "Si84 2p": -0.28}}, {"charge": "−2", "net_spin_moment_mu_B": 0, "Fermi levels at which our DFT code's HSE06 has it lowest of the charges that stayed at the defect, in eV over the valence edge of Si₀.₇₅Ge₀.₂₅ where that layer comes nearest, in a gap of 0.91 eV": [0.65, 0.91], "place": "7.7 Å into the Si₀.₇₅Ge₀.₂₅ from interface 1", "new_bonds_angstrom": {"Si53–Si66": 2.61, "Si53–Ge71": 2.7}, "broken_bonds_angstrom": {"Si48–Si53": 2.66}, "atoms_with_a_hole": [{"atom": "Ge71", "which": "2.1 Å from the defect's centre", "place": "6.6 Å into the Si₀.₇₅Ge₀.₂₅ from interface 1", "bonds_angstrom": {"Si64": 2.409, "Si80": 2.424, "Si79": 2.459, "Si53": 2.697}, "iao_charge": -0.2, "Ge 2p shift, eV": {"HSE06": -1.02, "r²SCAN": -1.01, "PBEsol": -0.88}, "parts_of_PBEsol's_shift_eV": {"initial_state": -0.82, "final_state": -0.06}, "change_eV": {"HSE06": -1.06, "r²SCAN": -1.05, "PBEsol": -0.92}, "parts_of_PBEsol's_change_eV": {"initial_state": -0.84, "final_state": -0.08}, "size_check_eV": 0.05}, {"atom": "Si66", "which": "2.1 Å from the defect's centre", "place": "6.6 Å into the Si₀.₇₅Ge₀.₂₅ from interface 1", "bonds_angstrom": {"Si58": 2.37, "Si77": 2.37, "Si76": 2.405, "Si53": 2.61}, "iao_charge": -0.1, "Si 2p shift, eV": {"HSE06": -0.94, "r²SCAN": -0.94, "PBEsol": -0.81}, "parts_of_PBEsol's_shift_eV": {"initial_state": -0.68, "final_state": -0.13}, "change_eV": {"HSE06": -0.92, "r²SCAN": -0.92, "PBEsol": -0.79}, "parts_of_PBEsol's_change_eV": {"initial_state": -0.65, "final_state": -0.14}, "size_check_eV": 0.05}, {"atom": "Si64", "which": "3.8 Å from the defect's centre", "place": "7.7 Å into the Si₀.₇₅Ge₀.₂₅ from interface 1", "bonds_angstrom": {"Si72": 2.324, "Si56": 2.33, "Si55": 2.364, "Ge71": 2.409}, "iao_charge": 0.0, "Si 2p shift, eV": {"HSE06": -0.82, "r²SCAN": -0.8, "PBEsol": -0.7}, "parts_of_PBEsol's_shift_eV": {"initial_state": -0.68, "final_state": -0.02}, "change_eV": {"HSE06": -0.79, "r²SCAN": -0.77, "PBEsol": -0.67}, "parts_of_PBEsol's_change_eV": {"initial_state": -0.65, "final_state": -0.02}, "size_check_eV": 0.01}], "near_atoms_angstrom": {"Si53": [0.67, -0.76, -0.72], "Ge71": [1.35, 1.09, 1.13], "Si66": [-1.07, -1.38, 1.13], "Si52": [-1.13, 1.15, -1.4], "Si45": [-0.07, -2.44, -2.5], "Si62": [2.51, -2.49, 0.04], "Si48": [2.48, -0.01, -2.52], "Si76": [-2.48, -0.09, 2.59], "Si79": [0.07, 2.64, 2.53], "Si60": [-2.6, 2.63, -0.09], "Si58": [-2.67, -2.7, -0.01], "Si64": [2.71, 2.69, -0.06], "Si44": [-2.72, 0.04, -2.74], "Si77": [-0.04, -2.69, 2.81], "Si47": [-0.07, 2.76, -2.75], "Si80": [2.79, -0.01, 2.75], "Si84": [-1.25, 1.4, 3.97]}, "PBEsol's initial-state changes of the near atoms' lines, with no hole, eV": {"Si53 2p": 0.4, "Ge71 2p": -0.84, "Si66 2p": -0.65, "Si52 2p": -0.56, "Si45 2p": -0.55, "Si62 2p": -0.46, "Si48 2p": -0.61, "Si76 2p": -0.34, "Si79 2p": -0.41, "Si60 2p": -0.25, "Si58 2p": -0.61, "Si64 2p": -0.65, "Si44 2p": -0.6, "Si77 2p": -0.61, "Si47 2p": -0.59, "Si80 2p": -0.69, "Si84 2p": -0.49}}], "agreement_of_the_functionals_on_the_changes": {"margin": 0.1, "all methods": {"on_each_atom's_sign": {"agree": 6, "disagree": 0, "too_close_to_tell": 3}, "on_each_pair's_order": {"agree": 30, "disagree": 0, "too_close_to_tell": 6}}, "r²SCAN against HSE06": {"on_each_atom's_sign": {"agree": 6, "disagree": 0, "too_close_to_tell": 3}, "on_each_pair's_order": {"agree": 31, "disagree": 0, "too_close_to_tell": 5}, "mean_difference": -0.03, "mean_absolute_difference_as_percent_of_the_mean_size": 6.8, "mean_absolute_difference_in_changes_between_atoms_as_percent_of_their_mean_size": 10.4}, "PBEsol against HSE06": {"on_each_atom's_sign": {"agree": 6, "disagree": 0, "too_close_to_tell": 2}, "on_each_pair's_order": {"agree": 24, "disagree": 0, "too_close_to_tell": 4}, "mean_difference": 0.0463, "mean_absolute_difference_as_percent_of_the_mean_size": 16.3, "mean_absolute_difference_in_changes_between_atoms_as_percent_of_their_mean_size": 22.6}}, "median minutes for one hole on 32 CPUs, with each functional starting from the last one's orbitals": {"PBEsol": 4.0, "r²SCAN": 4.2, "HSE06": 19.3}, "run_times": ["single points of the ground state in VASP, in PBEsol, then r²SCAN, then HSE06, 4 runs (207 to 208 atoms): 1,575 to 4,105 s each on 32 vCPUs (AMD EPYC, Intel Xeon).", "single points with a core hole in VASP, in PBEsol, then r²SCAN, then HSE06, 17 runs (207 to 208 atoms): 1,045 to 3,001 s each on 32 vCPUs (AMD EPYC, Intel Xeon).", "single points with a core hole and no empty bands in VASP, from PBEsol's ground state, in PBEsol (207 atoms): 257 s on 32 vCPUs (AMD EPYC).", "single points with a core hole in VASP, in PBEsol, then r²SCAN (207 atoms): 351 s on 32 vCPUs (AMD EPYC)."]}